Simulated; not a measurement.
{"formula": "V2Mn3CoGa2", "space_group": "R3m", "property": "electric field gradients and quadrupole couplings", "method": {"name": "r²SCAN", "program": "dft", "known_error": "In our tests on 74 crystals, none a known magnet or with a U, 83 quadrupole couplings lay typically 10% from the measured ones, but small ones can be far off, and in four salts with nearly degenerate d orbitals Fe's Mössbauer splittings were mostly 1.6 to 3 times too large."}, "notes": ["The gradients are for atoms at rest. Vzz is the tensor's principal value of largest size. A coupling is the size of eQVzz/h, for the isotope's tabulated quadrupole moment Q (Stone, IAEA, INDC(NDS)-0833, 2021). A site's number counts its element's sites in the structure's order.", "The gradients are those of the magnetic state, whose order, uneven filling of the orbitals or slight distortion can give a site a gradient or an asymmetry that the structure's symmetry forbids. Where it makes a site's atoms differ, the largest is given. An NQR line leaves out the hyperfine field of that order, which would split it.", "The remaining notes are on the crystal's structure and ground state.", "r²SCAN puts the magnetic metals Cr, Fe and Co too low in energy beside many of their compounds, so one that has been made can seem unstable, most of all where that element is among its competing phases.", "r²SCAN can give a metal moments that are too large, or that the real one lacks, and can choose the wrong order.", "r²SCAN's large moments on Mn made several metals' volumes over 5% too large in our tests."], "caution": "Some of these results are doubtful; see the notes after them.", "values": {"sites": {"V1": {"Vzz_1e21_V_per_m2": -0.4, "asymmetry": 0.0, "isotope": "51V", "quadrupole_coupling_size_MHz": 0.509, "highest_NQR_line_MHz": 0.109}, "V2": {"Vzz_1e21_V_per_m2": 0.23, "asymmetry": 0.0, "isotope": "51V", "quadrupole_coupling_size_MHz": 0.293, "highest_NQR_line_MHz": 0.063}, "Mn1": {"Vzz_1e21_V_per_m2": -0.4, "asymmetry": 0.0, "isotope": "55Mn", "quadrupole_coupling_size_MHz": 3.19, "highest_NQR_line_MHz": 0.956}, "Mn2": {"Vzz_1e21_V_per_m2": -0.34, "asymmetry": 0.0, "isotope": "55Mn", "quadrupole_coupling_size_MHz": 2.72, "highest_NQR_line_MHz": 0.817}, "Mn3": {"Vzz_1e21_V_per_m2": 0.03}, "Co": {"Vzz_1e21_V_per_m2": 0.75, "asymmetry": 0.0, "isotope": "59Co", "quadrupole_coupling_size_MHz": 7.6, "highest_NQR_line_MHz": 1.63}, "Ga1": {"Vzz_1e21_V_per_m2": -0.81, "asymmetry": 0.0, "Vzz_axis": "along c (towards a neighbouring Mn)", "isotope": "69Ga", "quadrupole_coupling_size_MHz": 3.34, "highest_NQR_line_MHz": 1.67}, "Ga2": {"Vzz_1e21_V_per_m2": 0.48, "asymmetry": 0.0, "Vzz_axis": "along c (along its bonds to Co and Mn)", "isotope": "69Ga", "quadrupole_coupling_size_MHz": 1.97, "highest_NQR_line_MHz": 0.983}}}, "structure": {"cell": {"a": 4.237, "c": 20.632}, "sites": [["V", "3a", 0, 0, 0], ["V", "3a", 0, 0, 0.5018], ["Mn", "3a", 0, 0, 0.1251], ["Mn", "3a", 0, 0, 0.3786], ["Mn", "3a", 0, 0, 0.6272], ["Co", "3a", 0, 0, 0.8753], ["Ga", "3a", 0, 0, 0.2497], ["Ga", "3a", 0, 0, 0.754]], "relaxed_in": "r²SCAN", "starting_structure": "a calculated one from the Materials Project"}, "ground_state": {"method": "r²SCAN", "program": "dft", "energy_above_hull_meV_per_atom": 71, "magnetic_order": "ferrimagnetic"}, "notes_on_the_results": {"notes": ["By Löwdin's projections, Ga1's p orbital along the axis of Vzz holds 1.05 electrons, and the two across it 1.04 each on average; Ga2's p orbital along the axis of Vzz holds 1.02 electrons, and the two across it 1.03 each on average. These counts move charge from anions to cations, so they compare only between sites with like neighbours, and to about 0.03 electron. In our tests an imbalance of under 0.2 electron followed the gradient poorly.", "At V1, V2, Mn1, Mn2, Mn3 and Co, a coarser mesh of k-points may change the gradient by up to a quarter, or by 0.04 × 10²¹ V/m² where it is small.", "At Mn3 the asymmetry comes out as 0.00, and 55Mn's coupling and highest NQR line as 0.236 and 0.071 MHz. Only Vzz is given as a value, and it shows only that the gradient is near zero, since in a metal so small a one may be mostly the k-mesh's noise."]}, "run_times": {"this_property": ["r²SCAN single point with electric field gradients, 2 runs (8 atoms, spin-polarised): 92 s (2,048 k-points) and 2.7 min (4,000 k-points) on 16 vCPUs (AMD EPYC).", "r²SCAN single point (8 atoms, 864 k-points, spin-polarised): 2.8 min on 4 vCPUs (AMD EPYC).", "Together these used 79 vCPU-minutes."]}}